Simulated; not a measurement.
{"formula": "MnF2", "space_group": "P4_2/mnm", "property": "relaxed structure and ground state", "method": {"name": "B3LYP", "program": "dft", "in_general": "The crystal is relaxed with density functional theory in a plane-wave PAW code, using B3LYP, a hybrid functional that was fitted to molecules, with a fifth of exact exchange, with spin. DFT starts from a learned potential's guess (PET-MAD or PET-OMat) where that lies near the starting structure, and from the starting structure too where the guess goes far. A few collinear magnetic orders are tried wherever a moment survives, and the relaxation keeps the starting symmetry unless such an order lowers it. All this is at 0 K, for perfectly ordered crystals, without zero-point energy, spin–orbit coupling, a Hubbard U or long-range dispersion forces. Here r²SCAN relaxes each crystal first and searches its magnetic orders. B3LYP then relaxes it again on a coarser k-mesh, and its energy is corrected to the usual mesh by the change that r²SCAN shows between the two. In HSE06, where we tested it, that leaves an error of about 2 meV per atom in an insulator, and up to 20 in a metal. Where both functionals give a crystal no moments and a gap of over 0.15 eV, and r²SCAN shows that the coarser mesh displaces its structure, that is corrected in the same way."}, "structure": {"cell": {"a": 4.934, "c": 3.321}, "sites": [["Mn", "2a", 0, 0, 0], ["F", "4f", 0.3042, 0.3042, 0]], "relaxed_in": "B3LYP", "starting_structure": "a measured one from the Crystallography Open Database", "before_relaxation": {"space_group": "P4_2/mnm", "cell": {"a": 4.874, "c": 3.311}, "sites": [["Mn", "2a", 0, 0, 0], ["F", "4f", 0.3053, 0.3053, 0]]}}, "values": {"volume_Å3_per_atom": 13.48, "density_g_per_cm3": 3.82, "formation_energy_eV_per_atom": -3.046, "band_gap_eV": 4.9, "least_direct_gap_eV": 4.94, "magnetic_order": "antiferromagnetic", "net_spin_moment_μB_per_formula_unit": 0.0, "largest_atomic_spin_moment_μB": 4.27}, "measured": ["Measured at an unlisted temperature: a = 4.874 Å and c = 3.311 Å (Baur and Khan, Acta Crystallographica B, 1971; COD 9007535). The relaxed volume is 2.8% larger. In the measured cell, the relaxed fractional coordinates put every atom within 0.01 Å of its measured place."], "notes_on_the_results": {"notes": ["Relaxed MnF₂: space group P4_2/mnm, 6 atoms in the primitive cell, 13.48 Å³ per atom, 3.82 g/cm³", "Neighbours: Mn has 6 F (2 at 2.12 and 4 at 2.15 Å) [MnF₆ octahedron, angles 79 to 101°]. F has 3 Mn (1 at 2.12 and 2 at 2.15 Å). The shortest Mn–Mn distance is 3.32 Å.", "Formation energy: −3.046 eV per atom, from antiferromagnetic δ-Mn (space group Im-3m, not its usual form) and F₂ molecules.", "Magnetism: antiferromagnetic, with no net moment. Spins are parallel out to 3.32 Å, and opposed in all of the Mn–Mn pairs at 3.86 Å and in none at 4.93 Å. The spins form alternating (100) layers, 2.5 Å apart. The moments within atomic spheres, whose radii are about 0.4 of each atom's shortest bond and so grow with it, are Mn ±4.27 μB. r²SCAN searched the magnetic orders from nine collinear starts, and its best with opposed spins was then relaxed in B3LYP, as were parallel spins. In B3LYP it lies 28 meV per Mn below them. In r²SCAN itself, the best order with opposed spins lies 32 meV per Mn below parallel spins.", "r²SCAN had relaxed the crystal to 13.00 Å³ per atom.", "Band gap (B3LYP): 4.90 eV, indirect, from X to Γ. The least direct gap is 4.94 eV, at Γ. On this structure r²SCAN's gap is 3.02 eV, and its least direct gap is 3.06 eV."]}, "run_times": {"this_calculation": ["r²SCAN single point, 17 runs (spin-polarised): from 3 s (6 atoms, 72 k-points, light settings) to 36 s (6 atoms, 448 k-points) on 4 vCPUs (Intel Xeon), summing to 3.4 min.", "r²SCAN relaxation (6 atoms, 175 k-points, spin-polarised, 5 steps): 17 s on 4 vCPUs (Intel Xeon).", "r²SCAN relaxation (6 atoms, 448 k-points, spin-polarised, 6 steps): 20 s on 16 vCPUs (Intel Xeon).", "B3LYP single point, 4 runs (6 atoms, 64 k-points, spin-polarised): 11 to 17 s each on 16 vCPUs (Intel Xeon), summing to 58 s.", "PBEsol+U single point, 2 runs (6 atoms, 45 k-points, spin-polarised): 1 to 2 s each on 4 vCPUs (Intel Xeon).", "B3LYP relaxation, 2 runs (6 atoms, 64 k-points, spin-polarised, 5 steps): 3.7 to 4.6 min each on 16 vCPUs (Intel Xeon).", "r²SCAN single point with band energies, 2 runs (6 atoms, 448 k-points, spin-polarised): 20 s (bands at 141 k-points) and 22 s (bands at 29 k-points) on 4 vCPUs (Intel Xeon).", "B3LYP single point with band energies (6 atoms, 64 k-points, bands at 2 k-points, spin-polarised): 16 s on 16 vCPUs (Intel Xeon).", "Together these used 2.9 vCPU-hours."]}}